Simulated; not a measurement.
{"formula": "ZrCoCuSi2", "space_group": "I-4m2", "property": "relaxed structure and formation energy", "method": {"name": "r²SCAN", "program": "dft", "known_error": "On magnetic metals in our tests, it missed measured formation enthalpies by 0.08 eV per atom and volumes by 2% on average. Its competing phases and elements may have used any of our builds. Put on one zero, their energies agreed within 0.13 meV per atom in nine of ten, but about one magnetic run in fifty ended in another state."}, "notes": ["A learned potential took the relaxation's first steps, and DFT finished it. No distortion of lower symmetry was looked for, except any that an order of spins or orbitals brings, so the crystal may be unstable against one.", "The hull is built from a list of measured and predicted phases of these elements, in the same method. Most of those were relaxed by a learned potential and then loosely by DFT, which in a few left the potential's cell as it was.", "In our tests the cohesive energies of 22 transition metals missed by 0.4 eV per atom on average, and a compound carries its elements' errors in proportion.", "The states at the Fermi level are averaged over about 0.1 eV.", "Our list of phases has no other structure of this formula, so none was compared.", "r²SCAN puts the magnetic metals Cr, Fe and Co too low in energy beside many of their compounds, so one that has been made can seem unstable, most of all where that element is among its competing phases. In our tests, the formation energies of CoSb, Co₂P, Zr₂Co, HfCo₂, FeGe, FeSi and Cr₃Si lay about 0.1 to 0.2 eV per atom above measured ones, but those of Pt's alloys with Cr or Fe (CrPt₃, FePt, FePt₃ and Fe₃Pt) lay about as far below.", "r²SCAN can give a metal moments that are too large, or that the real one lacks, and can choose the wrong order."], "structure": {"cell": {"a": 3.716, "c": 10.011}, "sites": [["Zr", "2a", 0, 0, 0], ["Co", "2c", 0, 0.5, 0.25], ["Cu", "2d", 0, 0.5, 0.75], ["Si", "4e", 0, 0, 0.3842]], "relaxed_in": "r²SCAN", "before_relaxation": {"source": "a calculated one from the Alexandria database", "space_group": "I-4m2", "cell": {"a": 3.734, "c": 10.081}, "sites": [["Zr", "2a", 0, 0, 0], ["Co", "2c", 0, 0.5, 0.25], ["Cu", "2d", 0, 0.5, 0.75], ["Si", "4e", 0, 0, 0.3843]]}}, "values": {"formation_energy_eV_per_atom": -0.603, "energy_above_hull_meV_per_atom": 21, "cohesive_energy_eV_per_atom": 5.33, "band_gap_eV": 0.0, "states_at_fermi_level_per_eV_per_atom": 0.29, "unenhanced_sommerfeld_coefficient_mJ_per_K2_per_mol_of_atoms": 0.67, "density_g_per_cm3": 6.48, "volume_Å3_per_atom": 13.82, "magnetic_order": "antiferromagnetic", "kind_of_order_is_decided_in_this_method": true, "net_moment_μB_per_formula_unit": 0.0, "dimensions_of_bonding": 3, "is_polar": false, "nearest_neighbours_Å": {"Co–Si": 2.29, "Cu–Si": 2.29, "Zr–Si": 2.87}, "neighbours": {"Zr": "8 Si at 2.87 Å, 4 Co at 3.12 Å, 4 Cu at 3.12 Å and 4 Zr at 3.72 Å", "Co": "4 Si at 2.29 Å, 4 Cu at 2.63 Å and 4 Zr at 3.12 Å [distorted cuboctahedron]", "Cu": "4 Si at 2.29 Å, 4 Co at 2.63 Å and 4 Zr at 3.12 Å [distorted cuboctahedron]", "Si": "2 Co at 2.29 Å, 2 Cu at 2.29 Å, 1 Si at 2.32 Å and 4 Zr at 2.87 Å"}, "shortest_distances_of_other_pairs_Å": {"Co–Co": 3.72, "Cu–Cu": 3.72}, "lowest_mixture_of_other_formulas": [{"formula": "Zr2Co3Si5", "space_group": "Ibam", "share_of_atoms": 0.333, "formation_energy_eV_per_atom": -0.701, "structure_is_from": "Alexandria"}, {"formula": "ZrCo2Si2", "space_group": "I4/mmm", "share_of_atoms": 0.25, "formation_energy_eV_per_atom": -0.744, "structure_is_from": "the Materials Project"}, {"formula": "ZrCu4Si2", "space_group": "P4_2/mnm", "share_of_atoms": 0.233, "formation_energy_eV_per_atom": -0.387, "structure_is_from": "Alexandria"}, {"formula": "Zr3Cu4Si4", "space_group": "Immm", "share_of_atoms": 0.183, "formation_energy_eV_per_atom": -0.621, "structure_is_from": "the Materials Project"}], "energy_above_that_mixture_meV_per_atom": 21}, "notes_on_the_results": {"notes": ["The formation energy is relative to ω-Zr (lower in r²SCAN than its usual form), ferromagnetic fcc Co (lower in r²SCAN than its usual form), fcc Cu and diamond Si.", "It has no gap, as the valence and conduction bands overlap, by at least 0.30 eV."]}, "run_times": {"relaxation_and_ground_state": ["The learned potential PET-OMat, first guess at the structure, which DFT may not use (5 atoms): 6 s on 4 vCPUs (AMD EPYC).", "r²SCAN single point, 7 runs: from 8 s (5 atoms, 512 k-points, light settings) to 31 s (5 atoms, 1,600 k-points, spin-polarised) on 4 vCPUs (AMD EPYC), summing to 2.1 min.", "r²SCAN single point, 2 runs (10 atoms, spin-polarised): 18 s (288 k-points, light settings) and 18 s (845 k-points) on 16 vCPUs (AMD EPYC).", "r²SCAN relaxation (5 atoms, 576 k-points, spin-polarised, 5 steps): 25 s on 4 vCPUs (AMD EPYC).", "r²SCAN single point with band energies, 4 runs (10 atoms, 845 k-points, spin-polarised): from 18 s (bands at 34 k-points) to 39 s (bands at 496 k-points) on 16 vCPUs (AMD EPYC), summing to 1.7 min.", "Together these used 48 vCPU-minutes."]}}